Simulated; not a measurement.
{"formula": "Ni6Al2B", "space_group": "Fm-3m", "property": "relaxed structure and formation energy", "method": {"name": "r²SCAN", "program": "dft", "known_error": "On alloys and other crystals with few anions or none in our tests, it missed measured formation enthalpies by 0.05 eV per atom and volumes by 1.5% on average. Its competing phases and elements may have used any of our builds. Put on one zero, their energies agreed within 0.13 meV per atom in nine of ten, but about one magnetic run in fifty ended in another state."}, "notes": ["A learned potential took the relaxation's first steps, and DFT finished it. No distortion of lower symmetry was looked for, except any that an order of spins or orbitals brings, so the crystal may be unstable against one.", "The hull is built from a list of measured and predicted phases of these elements, in the same method. Most of those were relaxed by a learned potential and then loosely by DFT, which in a few left the potential's cell as it was.", "In our tests the cohesive energies of 22 transition metals missed by 0.4 eV per atom on average, and a compound carries its elements' errors in proportion.", "The states at the Fermi level are averaged over about 0.1 eV.", "The formation energy is relative to ferromagnetic fcc Ni, fcc Al and α-rhombohedral B.", "Our list of phases has no other structure of this formula, so none was compared."], "structure": {"cell": {"a": 7.259}, "sites": [["Ni", "24e", 0.26, 0, 0], ["Al", "8c", 0.25, 0.25, 0.25], ["B", "4a", 0, 0, 0]], "relaxed_in": "r²SCAN", "before_relaxation": {"source": "a calculated one from the Alexandria database", "space_group": "Fm-3m", "cell": {"a": 7.338}, "sites": [["Ni", "24e", 0.2599, 0, 0], ["Al", "8c", 0.25, 0.25, 0.25], ["B", "4a", 0, 0, 0]]}}, "values": {"formation_energy_eV_per_atom": -0.451, "energy_above_hull_meV_per_atom": 13, "cohesive_energy_eV_per_atom": 5.04, "band_gap_eV": 0.0, "states_at_fermi_level_per_eV_per_atom": 0.53, "unenhanced_sommerfeld_coefficient_mJ_per_K2_per_mol_of_atoms": 1.25, "density_g_per_cm3": 7.24, "volume_Å3_per_atom": 10.63, "magnetic_order": "none", "dimensions_of_bonding": 3, "is_polar": false, "nearest_neighbours_Å": {"Ni–B": 1.89, "Ni–Al": 2.57}, "neighbours": {"Ni": "1 B at 1.89 Å, 8 Ni (4 at 2.46 and 4 at 2.67 Å) and 4 Al at 2.57 Å", "Al": "12 Ni at 2.57 Å [cuboctahedron]", "B": "6 Ni at 1.89 Å [BNi₆ octahedron]"}, "shortest_distances_of_other_pairs_Å": {"Al–Al": 3.63}, "lowest_mixture_of_other_formulas": [{"formula": "Ni20Al3B6", "space_group": "Fm-3m", "share_of_atoms": 0.537, "formation_energy_eV_per_atom": -0.395, "structure_is_from": "the Materials Project"}, {"formula": "Ni5Al3", "space_group": "Cmmm", "share_of_atoms": 0.296, "formation_energy_eV_per_atom": -0.559, "structure_is_from": "the Materials Project"}, {"formula": "Ni2Al", "space_group": "Pmma", "share_of_atoms": 0.167, "formation_energy_eV_per_atom": -0.515, "structure_is_by_analogy": true}], "energy_above_that_mixture_meV_per_atom": 13}, "notes_on_the_results": {"notes": ["The relaxed crystal is itself among the listed phases, one from Alexandria.", "No lower state came from starting with parallel spins."]}, "run_times": {"relaxation_and_ground_state": ["The learned potential PET-OMat, first guess at the structure, which DFT may not use (9 atoms): 7 s on 4 vCPUs (Intel Xeon).", "r²SCAN single point, 5 runs (9 atoms): from 6 s (7×7×7 k-mesh, light settings) to 9 s (7×7×7 k-mesh, spin-polarised, light settings) on 4 vCPUs (AMD EPYC), summing to 41 s.", "r²SCAN relaxation (9 atoms, 7×7×7 k-mesh, 5 steps): 11 s on 4 vCPUs (AMD EPYC).", "r²SCAN single point with band energies (9 atoms, 8×8×8 k-mesh, bands at 96 k-points): 14 s on 4 vCPUs (AMD EPYC).", "Together these used 4.9 vCPU-minutes."]}}